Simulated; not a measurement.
{"formula": "NaAc2TaS6", "space_group": "R-3", "property": "band gap", "method": {"name": "HSE06, without phonons or spin–orbit coupling, but for the values that name the coupling", "program": "dft", "known_error": "In our tests on 150 semiconductors to which it gave 1 to 4 eV, HSE06 missed the measured gap by 0.3 eV on average, and was up to about 1 eV too narrow in ionic ones."}, "notes": ["The change that spin–orbit coupling makes to the gap is from HSE06 made self-consistent with it.", "Coordinates of k are in the reciprocal axes of the conventional cell."], "values": {"band_gap_eV": 1.88, "gap_type": "indirect", "valence_top_at": "Γ", "conduction_bottom_at": "zone-boundary point k = (0, 0.5, 1)", "least_direct_gap_eV": 1.92, "least_direct_gap_at": "Γ", "band_gap_with_spin_orbit_eV": 1.86, "least_direct_gap_with_spin_orbit_eV": 1.9}, "structure": {"cell": {"a": 7.179, "c": 15.971}, "sites": [["Na", "3a", 0, 0, 0], ["Ac", "6c", 0, 0, 0.2552], ["Ta", "3b", 0, 0, 0.5], ["S", "18f", 0.0278, 0.4243, 0.2527]], "relaxed_in": "r²SCAN+rVV10", "starting_structure": "a calculated one from the Alexandria database"}, "ground_state": {"method": "r²SCAN+rVV10", "program": "dft", "energy_above_hull_meV_per_atom": 47, "band_gap_eV": 1.35, "band_gap_with_spin_orbit_eV": 1.32, "magnetic_order": "none"}, "notes_on_the_results": {"notes": ["The remaining notes are on the crystal's structure and ground state.", "The crystal's relaxation began in space group R3 with 10 atoms in the primitive cell, and ended within 0.03 Å of the higher symmetry of space group R-3."]}, "run_times": {"this_property": ["HSE06 single point (10 atoms, 4×4×4 k-mesh): 13 s on 16 vCPUs (AMD EPYC).", "HSE06 single point with band energies (10 atoms, 3×3×3 k-mesh, bands at 1 k-point): 8 s on 16 vCPUs (AMD EPYC).", "HSE06+SOC single point with band energies (10 atoms, 3×3×3 k-mesh, bands at 1 k-point): 5.2 min on 32 vCPUs (Intel Xeon).", "Together these used 2.9 vCPU-hours."]}}